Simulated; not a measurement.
{"formula": "NaSeF5", "space_group": "Pnma", "property": "relaxed structure and formation energy", "method": {"name": "r²SCAN", "program": "dft", "known_error": "On oxides and halides in our tests, it missed measured formation enthalpies by 0.07 eV per atom and volumes by 1% on average. Its competing phases and elements may have used any of our builds. Put on one zero, their energies agreed within 0.13 meV per atom in nine of ten, but about one magnetic run in fifty ended in another state."}, "notes": ["A learned potential took the relaxation's first steps, and DFT finished it. No distortion of lower symmetry was looked for, except any that an order of spins or orbitals brings, so the crystal may be unstable against one.", "The hull is built from a list of measured and predicted phases of these elements, in the same method. Most of those were relaxed by a learned potential and then loosely by DFT, which in a few left the potential's cell as it was.", "A label such as F1 counts that element's sites, in the structure's order.", "The formation energy is relative to bcc Na, trigonal Se and F₂ molecules.", "Our list of phases has no other structure of this formula, so none was compared.", "The gap of a halide in r²SCAN is typically 25 to 35% too narrow, by our tests."], "values": {"formation_energy_eV_per_atom": -2.178, "energy_above_hull_meV_per_atom": 0, "cohesive_energy_eV_per_atom": 3.32, "band_gap_eV": 5.8, "gap_is_direct": false, "least_direct_gap_eV": 5.83, "density_g_per_cm3": 3.2, "volume_Å3_per_atom": 14.59, "magnetic_order": "none", "dimensions_of_bonding": 3, "is_polar": false, "nearest_neighbours_Å": {"Se–F": 1.74, "Na–F": 2.27}, "neighbours": {"Na": "7 F at 2.27 to 2.51 Å [1 more F at 3.06 Å]", "Se": "5 F (1 at 1.74, 2 at 1.82 and 2 at 1.90 Å)", "F1": "1 Se at 1.74 Å and 1 Na at 2.51 Å", "F2": "1 Se at 1.82 Å and 1 Na at 2.27 Å", "F3": "1 Se at 1.90 Å and 2 Na at 2.29 and 2.45 Å"}, "shortest_distances_of_other_pairs_Å": {"Na–Na": 3.77}, "lowest_mixture_of_other_formulas": [{"formula": "Na2SeF6", "space_group": "P4_2/mnm", "share_of_atoms": 0.643, "formation_energy_eV_per_atom": -2.314, "structure_is_from": "OQMD"}, {"formula": "SeF4", "space_group": "P2_12_12_1", "share_of_atoms": 0.357, "formation_energy_eV_per_atom": -1.802, "structure_is_from": "the Materials Project"}], "energy_above_that_mixture_meV_per_atom": -47}, "structure": {"cell": {"a": 9.824, "b": 5.753, "c": 7.228}, "sites": [["Na", "4c", 0.0036, 0.25, 0.1689], ["Se", "4c", 0.2695, 0.25, 0.8684], ["F", "4c", 0.3114, 0.25, 0.1023], ["F", "8d", 0.1003, 0.5259, 0.3522], ["F", "8d", 0.1405, 0.0257, 0.9488]], "relaxed_in": "r²SCAN", "before_relaxation": {"source": "a guess, made by putting other elements into another crystal's structure, and relaxing or resizing it with learned potentials", "space_group": "Pnma", "cell": {"a": 9.952, "b": 5.736, "c": 7.104}, "sites": [["Na", "4c", 0.0041, 0.25, 0.1758], ["Se", "4c", 0.2651, 0.25, 0.8599], ["F", "4c", 0.3006, 0.25, 0.1006], ["F", "8d", 0.1047, 0.526, 0.3524], ["F", "8d", 0.1361, 0.0251, 0.9386]]}}, "notes_on_the_results": {"notes": ["Through its 7 F, Na shares edges with 2 Na and 1 Se, and corners with 5 Se. Through its 5 F, Se shares an edge with 1 Na, and corners with 5 Na.", "No moments survive from a start with parallel spins.", "The band gap is indirect, from a point near k = (0, 0.2, 0) to a point near k = (0, 0, 0.36). The least direct gap lies at a point near k = (0, 0, 0.17). Here k is in the reciprocal axes of the conventional cell."]}, "run_times": {"relaxation_and_ground_state": ["The learned potential PET-MAD, first guess at the structure, which DFT may not use (28 atoms): 11 s on 4 vCPUs (AMD EPYC).", "r²SCAN single point (28 atoms, 24 k-points, spin-polarised): 40 s on 4 vCPUs (Intel Xeon).", "r²SCAN single point (28 atoms, 90 k-points): 10 s on 16 vCPUs (Intel Xeon).", "r²SCAN relaxation (28 atoms, 24 k-points, 7 steps): 18 s on 16 vCPUs (Intel Xeon).", "r²SCAN single point with band energies, 2 runs (28 atoms, 24 k-points): 9 s (bands at 15 k-points) and 19 s (bands at 58 k-points) on 16 vCPUs (Intel Xeon).", "r²SCAN single point with band energies (28 atoms, 24 k-points, bands at 7 k-points): 16 s on 4 vCPUs (Intel Xeon).", "Together these used 19 vCPU-minutes."]}}